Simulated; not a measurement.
{"formula": "Li3MnSiO4(CO3)", "space_group": "P2_1/m", "property": "band gap", "method": {"name": "HSE06, without phonons or spin–orbit coupling", "program": "dft", "known_error": "In our tests on 44 magnetic insulators of 3d metals, HSE06 missed the measured gap, mostly an edge of absorption, by 0.7 eV on average, and was usually too wide."}, "notes": ["Whether the gap is direct is judged in the zone of the magnetic cell, which is twice as large as the crystal's primitive cell and folds its bands.", "Excitations within a partly filled d shell can absorb light far below this gap.", "The remaining notes are on the crystal's structure and ground state.", "r²SCAN+U can choose the wrong magnetic order, or give one to a crystal that really has none."], "structure": {"cell": {"a": 4.966, "b": 6.214, "c": 8.452, "beta": 93.94}, "sites": [["Li", "2e", 0.2257, 0.25, 0.1169], ["Li", "4f", 0.2565, 0.5287, 0.7216], ["Mn", "2e", 0.8085, 0.25, 0.6691], ["Si", "2e", 0.2827, 0.25, 0.4228], ["C", "2e", 0.7139, 0.25, 0.9676], ["O", "2e", 0.1735, 0.25, 0.5986], ["O", "2e", 0.5465, 0.25, 0.8413], ["O", "2e", 0.6102, 0.25, 0.439], ["O", "2e", 0.6195, 0.25, 0.1052], ["O", "2e", 0.9649, 0.25, 0.9474], ["O", "4f", 0.166, 0.0522, 0.3094]], "relaxed_in": "r²SCAN+U (U = 1.7 eV on Mn)", "starting_structure": "a calculated one from the Materials Project"}, "values": {"band_gap_eV": 3.53, "gap_type": "indirect, but nearly direct", "least_direct_gap_eV": 3.55, "sizes_of_the_largest_moments_within_atomic_spheres_μB": {"Mn": 3.31}}, "ground_state": {"method": "r²SCAN+U", "program": "dft", "energy_above_hull_meV_per_atom": 42, "band_gap_eV": 1.97, "magnetic_order": "antiferromagnetic"}, "run_times": {"this_property": ["HSE06 single point with band energies (52 atoms, 18 k-points, bands at 7 k-points, spin-polarised): 79 s on 32 vCPUs (Intel Xeon)."]}}